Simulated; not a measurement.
{"formula": "Ti6RhAu", "space_group": "Pm-3", "property": "optical response and colour of a metal", "method": {"name": "r²SCAN", "program": "dft", "known_error": "In our tests on 21 metals, its reflectance near 633 nm missed the measured one by 4 percentage points in the median, but by 19 to 28 in copper, TiN and AuAl₂, and in an earlier test by 38 in VN."}, "notes": ["The spectrum is that of independent particles, without local fields or spin–orbit coupling. The free electrons' damping isn't calculated, but taken as 0.1 eV. The transitions between bands are smeared by 0.1 eV, and their lifetimes, which would smooth peaks and dips, are left out.", "A reflectance is a flat surface's at normal incidence, and the colour is that of its mirror reflection in daylight. They and ε are means over polarisations. The film is free-standing and has that mean ε, and the sunlight is AM1.5G. The sphere is far smaller than the wavelength, and a value for a range is a mean over photon energy. The dip is the lowest clear local minimum from 390 to 750 nm, and its place is only rough.", "These are the figures of the magnetic order that is given, and can change much with that order. The plasma energy and colour can be far off if the moments are false. Its magnetic order, with its orbitals, has less symmetry than the structure, and so adds to any difference between polarisations. Domains, or warmth, would average that part out.", "The lowest plasmon is taken as the first energy at which ε₁ rises through zero with an ε₂ under 2, or under 5 if that zero is sharp. The strongest peak of energy loss can lie far higher. Over 8 eV ε₁ often grazes zero, so the plasmon can be many eV wide, and another zero could have counted. Its energy hasn't been tested against measurement."], "caution": "The crystal's structure or ground state is in some doubt; see the notes after the results.", "values": {"unscreened_plasma_energy_of_free_electrons_eV": 3.06, "least_unscreened_plasma_energy_over_polarisations_eV": 3.01, "lowest_plasmon_eV": 13.88, "interband_onset_eV": null, "reflectance_percent": {"450 nm": 46, "550 nm": 61, "633 nm": 66, "650 nm": 67}, "permittivity_at_633_nm": {"ε1": -11, "ε2": 24}, "dip_in_reflectance": {"wavelength_nm": 420, "reflectance_percent": 43}, "interband_ε2": {"0.5 eV": 75, "0.75 eV": 61, "1 eV": 56, "1.25 eV": 54, "1.5 eV": 41, "2 eV": 22, "3 eV": 12, "5 eV": 7.7}, "plasmonic_quality_−ε1/ε2_at_633_nm": 0.47, "colour_CIELAB": {"L*": 83, "a*": -2, "b*": 13, "C*": 13}, "sunlight_absorbed_by_an_opaque_piece_percent": 37, "daylight_through_a_10_nm_film_percent": 23, "absorption_of_a_small_sphere_in_water_um2_per_um3": {"400 to 700 nm": 17, "700 to 1350 nm": 3.2}, "mean_interband_ε2_from_800_to_2500_nm": 57}, "structure": {"cell": {"a": 5.056}, "sites": [["Ti", "6f", 0.247, 0, 0.5], ["Rh", "1a", 0, 0, 0], ["Au", "1b", 0.5, 0.5, 0.5]], "relaxed_in": "r²SCAN", "starting_structure": "a calculated one from the Alexandria database"}, "ground_state": {"method": "r²SCAN", "program": "dft", "energy_above_hull_meV_per_atom": 35, "magnetic_order": "ferrimagnetic", "kind_of_order_is_decided_in_this_method": false}, "notes_on_the_results": {"notes": ["The free electrons' plasma energy is 3.06 eV (3.2 along b, 3.0 along a and 3.0 along c). The mean ε₁ first rises through zero at 0.38 eV, but with an ε₂ of 94 that is too damped to count as a plasmon. The lowest zero that is sharp, or has little loss, is the plasmon at 13.88 eV.", "Up to 8 eV, the mean ε₂ of the transitions between bands has a local peak of 16 at 3.9 eV. It is already over 1 at 0.3 eV, the lowest energy that is looked at, so no onset is given. A clear window, in which it stays under 1 just above the plasmon, is looked for only where the plasmon lies under 5 eV.", "Between 0.5 and 5 eV, a small sphere of it in water absorbs with its most prominent peak at 2.73 eV, where its cross-section for each volume is 27 μm² per μm³ and ε is −2.3 + 10i for the polarisation that absorbs most. By 5 eV that cross-section has risen further, to 69. The sphere's plasmon needs ε₁ near −3.5 and a small ε₂.", "From 1.19 eV to 1.24 eV, ε₁ is negative for one polarisation and positive for another. But to count as hyperbolic it has to be larger in size than ε₂ in both, and no such range is 0.05 eV wide. Within that stretch it comes nearest at 1.21 eV, where ε is −2.1 + 59i along b and 2.6 + 56i along c.", "The remaining notes are on the crystal's structure and ground state.", "The magnetic order is undecided, since the lowest states are too close to rank with confidence. DFT often gives a metal weak moments that the real one lacks, so this one's may not be real."]}, "run_times": {"this_property": ["r²SCAN single point with independent-particle optics (8 atoms, 686 k-points, 132 bands, k·p interpolation between the k-points, spin-polarised): 73 s on 16 vCPUs (AMD EPYC)."]}}